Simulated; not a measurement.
{"formula": "CsCoScTe3", "space_group": "Cmcm", "property": "effective masses", "method": {"name": "r²SCAN+rVV10 without spin–orbit coupling or phonons, as the bare bands' conductivity masses, averaged over each edge's carriers at 300 K", "program": "The DFT code and BoltzTraP2 26.3.1", "known_error": "We have no test on magnets, whose masses depend strongly on the functional."}, "notes": ["A carrier's mass is the harmonic mean over directions.", "The distance to the next band is the least at one k-point, among the states within 0.1 eV of the edge.", "Spin–orbit coupling on its heavy atoms can change the masses markedly.", "The moments are held in their order, which a real crystal may have lost at 300 K. Another order, even of nearly the same energy, can halve or double a heavy mass.", "Values are capped at 50 mₑ. A heavier mass is only rough, and the interpolation's noise can make it far too light.", "The remaining notes are on the crystal's structure and ground state.", "r²SCAN's large moments can open a gap in a chalcogenide or pnictide of Fe, Co or Ni that is really a metal, as FeSe is, though a real gap may also be over twice as wide.", "r²SCAN+rVV10 can choose the wrong magnetic order, or give one to a crystal that really has none.", "r²SCAN puts the magnetic metals Cr, Fe and Co too low in energy beside many of their compounds, so this crystal's energy above the hull may be too high."], "caution": "Some of these results are doubtful; see the notes after them.", "values": {"electron_mass_mₑ": 1.6, "electron_masses_by_direction_mₑ": {"along c": 0.69, "along a": 2.2, "along b": 42}, "electron_density_of_states_mass_mₑ": 6.4, "effective_density_of_conduction_states_at_300_K_per_cm3": 4.1e+20, "distance_to_the_next_conduction_band_of_its_spin_eV": 0.0, "hole_mass_mₑ": 0.54, "hole_masses_by_direction_mₑ": {"along c": 0.32, "along a": 0.42, "along b": "over 50"}, "hole_density_of_states_mass_mₑ": 1.5, "effective_density_of_valence_states_at_300_K_per_cm3": 4.6e+19, "distance_to_the_next_valence_band_of_its_spin_eV": 0.15}, "structure": {"cell": {"a": 4.201, "b": 16.836, "c": 11.101}, "sites": [["Cs", "4c", 0, 0.2556, 0.25], ["Co", "4c", 0, 0.5354, 0.25], ["Sc", "4a", 0, 0, 0], ["Te", "4c", 0, 0.9435, 0.25], ["Te", "8f", 0, 0.3831, 0.5539]], "relaxed_in": "r²SCAN+rVV10", "starting_structure": "a calculated one from the Alexandria database"}, "ground_state": {"method": "r²SCAN+rVV10", "program": "dft", "energy_above_hull_meV_per_atom": 27, "magnetic_order": "antiferromagnetic"}, "notes_on_the_results": {"notes": ["Holes: 0.32 mₑ along c, 0.42 along a and over 59 along b, with a harmonic mean of 0.54. Their density-of-states mass, with all bands and valleys, is 1.49 mₑ. At the edge's own wavevector, the next band of its spin lies 0.54 eV lower. Among the states within 0.1 eV of the edge, that vertical distance falls to about 0.15 eV.", "The gap of these bands, 0.62 eV, is well under HSE06's, 1.60, but HSE06 can overstate the gaps of such compounds, so either may be the nearer.", "The magnetic cell is twice as large as the crystal's primitive cell. That folds the bands, so the next band can be the same one, brought from another wavevector."]}, "run_times": {"this_property": ["r²SCAN+rVV10 single point with band energies, 7 runs (24 atoms, 60 k-points, spin-polarised): from 65 s (bands at 1 k-point) to 8.5 min (bands at 257 k-points) on 16 vCPUs, summing to 39 min.", "BoltzTraP2, band interpolation and Boltzmann transport (24 atoms, 20 bands, 694 irreducible k-points): 15 s on 4 vCPUs (Intel Xeon).", "Together these used 10 vCPU-hours."]}}